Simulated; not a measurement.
{"formula": "In4As3P", "space_group": "Pmm2", "property": "orbital make-up of the electronic states", "method": {"name": "r²SCAN+rVV10, with Löwdin's projections of the states", "program": "our DFT code", "known_error": "In our tests on 61 crystals, our DFT code and VASP agreed within 0.05 eV on a centre and 1 point on a share nine times in ten, but another choice of orbitals often changes a share by 10 to 60% of itself, and typically moves a centre by 0.1 eV, or by 0.3 for an early metal's d and 0.7 for a metal's p."}, "notes": ["Our DFT code projects the states on free atoms' orbitals, made orthogonal by Löwdin's method, and our own script averages over energy, so counts and shares are approximate.", "A shell's centre is the mean energy of the middle 80% of its filled states, over all its element's atoms, and its marks are the means around their 10% and 90% points. Its count includes its share of the bonds, so a formally empty shell has one too.", "Energies are from the valence-band top, and states are counted down to −17 eV. A shell may have gaps between its marks, so its centre is a mean and needn't be a level. Weight in a distant band can pull a mark far out, and the centre too.", "The shares of the highest filled and the lowest empty state are means over any states that are degenerate with them. Those within 0.3 eV can differ, since a flatter band nearby can outweigh that state.", "The rest of the states lies in shells that aren't named, such as most elements' outer s, or in no orbital, as between the atoms.", "These states are calculated without spin–orbit coupling, which would split In 5p."], "caution": "Some of these results are doubtful; see the notes after them.", "structure": {"cell": {"a": 4.264, "b": 8.531, "c": 6.032}, "sites": [["In", "1a", 0, 0, 0], ["In", "1b", 0, 0.5, 0.0153], ["In", "2h", 0.5, 0.2559, 0.4997], ["As", "1c", 0.5, 0, 0.2544], ["As", "2g", 0, 0.2536, 0.7538], ["P", "1d", 0.5, 0.5, 0.2533]], "relaxed_in": "r²SCAN+rVV10", "starting_structure": "a calculated one from the Materials Project"}, "values": {"filled_shells": {"In 5s": {"electrons_per_atom": 1.0, "centre_eV": -5.94, "lower_mark_eV": -11.0, "upper_mark_eV": -3.2}, "In 5p": {"electrons_per_atom": 1.7, "centre_eV": null, "lower_mark_eV": null, "upper_mark_eV": -1.2}, "As 4s": {"electrons_per_atom": 1.5, "centre_eV": -10.61, "lower_mark_eV": -12.4, "upper_mark_eV": -7.1}, "As 4p": {"electrons_per_atom": 3.8, "centre_eV": -2.53, "lower_mark_eV": -5.5, "upper_mark_eV": -0.9}, "P 3p": {"electrons_per_atom": 3.8, "centre_eV": -2.81, "lower_mark_eV": -5.6, "upper_mark_eV": -1.0}}, "shares_within_0.3_eV_of_the_valence_band_top_percent": {"As 4p": 69, "P 3p": 17, "In 5p": 11, "the rest": 2}, "shares_within_0.3_eV_of_the_conduction_band_bottom_percent": {"In 5s": 54, "As 4s": 23, "As 4p": 7, "P 3p": 2, "In 5p": 2, "the rest": 11}, "shares_of_the_highest_filled_state_percent": {"As 4p": 76, "P 3p": 14, "In 5p": 8, "the rest": 3}, "shares_of_the_lowest_empty_state_percent": {"In 5s": 62, "As 4s": 26, "the rest": 12}}, "ground_state": {"method": "r²SCAN+rVV10", "program": "our DFT code", "energy_above_hull_meV_per_atom": 2, "magnetic_order": "none"}, "notes_on_the_results": {"notes": ["Part of In 5p lies far down, among the s bands, which pull its lower mark down to −10.7 eV, and can pull its centre too, which comes out at −4.18 eV, so neither is given as a value.", "At the conduction-band bottom the band is so light that few k-points lie near it, so the shares within 0.3 eV of it may be off by 10 points.", "The remaining notes are on the crystal's structure and ground state.", "In r²SCAN+rVV10, a gap as narrow as this crystal's is often half the real one, or less."]}, "run_times": {"this_property": ["Our DFT code, r²SCAN+rVV10 single point with density of states (8 atoms, 140 k-points, 819-point k-mesh for the density of states): 16 s on 16 vCPUs (AMD EPYC)."]}}